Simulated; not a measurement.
{"step": "IrCp(CO)2* → Ir(CO)2* + (Cp)*", "covered_by": "O*, 8 in the cell, or 5.0 a nm²", "abbreviations": {"Cp": "cyclopentadienyl, C5H5"}, "face": "Ir(111)", "about": "Part of a network of reactions for the thermal atomic layer deposition of Ir on itself. The slab was cut from the crystal at rev-vdW-DF2's lattice (a = 3.859 Å), and is 11.1 Å thick, with its lowest 67% of atoms held. In rev-vdW-DF2's tests of this slab with Cl, CO and an adatom, a finer k-mesh than the energies' moved an energy of adsorption by up to 0.02 eV (1.0%), a wider cell (where the site was the same) by 0.05 eV (2.3%), and more held layers by 0.06 eV (2.9%), where the percentages are of those energies' mean size.", "method": "Plane-wave PAW DFT in our DFT code. rev-vdW-DF2 made the structures and vibrations, from starts that learned potentials proposed, and r²SCAN+rVV10, optB88-vdW and RPBE are single points on those structures. optB88-vdW is close kin to rev-vdW-DF2, so their agreement shows little. RPBE has no dispersion, so it binds large fragments too weakly, to the slab and to each other. A star marks what is adsorbed. Energies are electronic, with no zero-point energy unless they say so. PET-MAD ran with D3 dispersion. The slab is Ir150, with its lowest 100 atoms held, in a cell of 1.61 nm² by 30 Å, with a dipole correction. Its k-mesh is 2×2 shifted for structures and 3×3 shifted for energies, which are extrapolated from a Gaussian smearing of 0.2 eV. Each energy had a search for lower electronic states. rev-vdW-DF2's also tested for a magnet, and the other methods have spin only where it found one. In a bond or a structure the slab's atoms are marked (s) and the layer's (l), and z is from the slab's highest atom under the layer alone. Atoms count as bonded within 1.22 times the sum of their covalent radii plus 0.1 Å, and hollows of different stacking aren't told apart. Wavenumbers are with the slab held still, so by the reduced mass the stretch of a bond to one of its atoms is too low, by up to about half where that atom is much the lighter. The layer is held still too, so the stretch of a heavy atom's bond to one of its light atoms can be several times too low. The layer's copies are spectators, and whatever the equation names is added to them. Every structure has that same count, which stay whole on the slab but are arranged anew, and its energy is taken against the layer alone, as its own search arranged it, which needn't be the lowest way. What is added can squeeze the spectators into the rest of a small cell, which can cost more than on a wide face at this coverage. Only a metal atom that is added, bare or in a complex, may bond to spectators, and not if one of its ligands is their like. Any other bond to one counts as another species, and so as another step. Whether such a layer would form, or last at a process's temperature, isn't tested here. Each reactant and product is at its lowest found, in a cell of its own with the whole layer. But IrCp(CO)2* was sought by landing the free molecule, so a lower form may lie behind a barrier. A path may pass through such a form, and the values still count from the given one.", "the_layer_alone_in_rev-vdW-DF2": {"copies_by_their_bonds": {"O to 3 Ir": 8}}, "search": "The learned potential PET-MAD began 32 scans, tried tops in 64 further arrangements of the spectators, and refined the lowest. DFT tried 3 of its lowest paths, and a lower one may exist. Moves between sites, of the spectators too, are taken to be faster than the step.", "known_errors": ["Against 15 barriers of small molecules on Ru, Rh, Ir and NiAl, derived from measurements (three are those of functionals that match molecular beams, one of them RPBE), the mean absolute error was 0.41 eV (46% of the mean size) in rev-vdW-DF2, 0.50 (55%) in r²SCAN+rVV10, 0.35 (39%) in optB88-vdW and 0.16 (18%) in RPBE. On average rev-vdW-DF2 put the 7 from the gas 0.56 eV (77%) too low, the 5 splittings on the surface 0.29 eV (31%) too low and the 3 recombinations 0.28 eV (22%) too high. In rev-vdW-DF2, 29 differences between them of over 0.2 eV (0.87 on average) were 58% off, and 86% had the right sign. So rev-vdW-DF2 missed our pass mark (0.2 eV and 25%, with differences under 50% off and 85% right in sign). RPBE met it. Trends between faces are barely tested. No measured case had a halogen, a precursor or a large ligand, or was on Mo or a silicide.", "In all 26 whole reactions that were checked against tabulated enthalpies (of metal halides, carbonyls and RuO₄), all four methods put the way from the gaseous precursor to the film too far uphill, by a mean 1.6 to 1.9 eV a molecule (47% to 57% of the mean size). Their spread doesn't show this error, and how it's shared among the steps is unknown.", "That check is of clean faces. Among spectators only two values were checked, water's binding among O on Ru and CO's barrier to burning among O on Rh (with 0.44 of a layer, against the measured 0.5), and the mean absolute error was 0.18 eV (20% of the mean size) in rev-vdW-DF2, 0.33 (37%) in r²SCAN+rVV10, 0.18 (21%) in optB88-vdW and 0.27 (30%) in RPBE. These are too few for a pass.", "A lower arrangement may exist. A fragment that is no step's reactant has seldom had such a start.", "Of 161 random states and tops on covered faces, a search twice as long from another seed found one lower by over 0.1 eV for 29 (18%), by 1.12 eV at most, and only a higher one for 25. It found one for 1 of the 2 that had none.", "In 14 random cases with no spin in the narrower cells, VASP's r²SCAN+rVV10 gave the saddles' heights over their two ends within 0.008 eV of this program's on average (1.0% of their mean size), and 0.04 eV at worst."], "outcome": "The top is a saddle that was converged on DFT's forces, with a negative curvature along its mode. DFT relaxations from its two sides gave the structures before and after it. Those could stop at 0.05 eV/Å, so either may be a shelf and no true minimum. It's the highest point of a path of several stages, not all of which DFT followed. This stage only stretches the bond past its limit, and the step then ends over a later saddle, 0.01 eV lower in rev-vdW-DF2.", "top_above_the_reactants_eV": {"covered": {"rev-vdW-DF2": 0.41, "r²SCAN+rVV10": 0.45, "optB88-vdW": 0.44, "RPBE": 0.44, "range": "0.04 eV, 9% of their mean size (0.04 eV without RPBE)"}, "clean": {"rev-vdW-DF2": 0.41, "r²SCAN+rVV10": 0.41, "optB88-vdW": 0.43, "RPBE": 0.43}}, "top_above_the_free_molecule_eV": {"covered": {"rev-vdW-DF2": -2.44, "r²SCAN+rVV10": -3.04, "optB88-vdW": -2.31, "RPBE": 0.01, "range": "3.05 eV, 156% of their mean size (0.73 eV without RPBE)", "signs": "too near zero to tell"}, "clean": {"rev-vdW-DF2": -3.15, "r²SCAN+rVV10": -3.68, "optB88-vdW": -3.02, "RPBE": -0.93}}, "rise_of_the_top_from_the_clean_face_eV": {"rev-vdW-DF2": 0.71, "r²SCAN+rVV10": 0.64, "optB88-vdW": 0.71, "RPBE": 0.94, "range": "0.30 eV, 40% of their mean size (0.07 eV without RPBE)", "signs": "agree"}, "entrance": "PET-MAD pressed the molecule through the layer onto the slab and lifted it off in several ways, and DFT relaxed only the highest point of the lowest one or two, with the height of its centre held and springs that keep its bonds from stretching far, which can raise it. A point whose layer then moved by over 0.8 Å is passed over, so the easiest way in may be lower. It lay 3.2 Å from the slab, and at -0.46 eV against the free molecule in rev-vdW-DF2. So no clear barrier over the gas was seen, but the potential may hide one further in.", "rates": {"about": "By transition-state theory, at kT/h over the highest in free energy of the top and the two sides, with no tunnelling, diffusion or count of equivalent paths. Where two fragments meet, a constant is per site, and is to be multiplied by both coverages. The adsorbate's atoms vibrate harmonically on a rigid slab, with imaginary modes and those under 50 cm⁻¹ raised to that, which understates the entropy of what is loosely bound. They leave out the layer's own vibrations and the entropy of its arrangements. The products apart have no energy here, so no rise to them is counted.", "°C": [200, 300, 400], "forward": {"rev-vdW-DF2_zero_point_change_to_the_top_eV": -0.04, "rev-vdW-DF2_prefactor_over_the_top_at_300_°C_per_s": "5.9e+12", "log10_rate_constant_per_s": {"rev-vdW-DF2": [8.8, 9.5, 10.0], "r²SCAN+rVV10": [8.4, 9.2, 9.8], "optB88-vdW": [8.4, 9.2, 9.8], "RPBE": [8.5, 9.3, 9.9], "range": [0.4, 0.3, 0.2], "range_without_RPBE": [0.4, 0.3, 0.2]}}, "from_the_gas": {"about": "Of an ideal gas that is trapped at every collision, and then either leaves or takes this step, on 15 sites a nm². It assumes a free way to where the path begins, which may be a ready hole in the layer, so the real chance may be orders of magnitude lower.", "collisions_per_site_and_s_at_10_Pa": [4600.0, 4100.0, 3800.0], "log10_chance_per_collision_if_the_way_in_is_free": {"rev-vdW-DF2": [0.0, 0.0, 0.0], "r²SCAN+rVV10": [0.0, 0.0, 0.0], "optB88-vdW": [0.0, 0.0, 0.0], "RPBE": [-6.5, -6.5, -6.4], "range": [6.5, 6.5, 6.4], "range_without_RPBE": [0.0, 0.0, 0.0]}}}, "in_rev-vdW-DF2": {"apart": {"IrCp(CO)2*": "Ir to 3 Ir; C to 1 Ir (×5)"}, "along_the_path": {"before": {"eV_against_the_top_on_the_structures_mesh": -0.44, "parting_Ir1–C8_Å": 2.14, "bonded": "Ir to 3 Ir; C to 1 Ir (×5)"}, "top": {"eV_against_the_top_on_the_structures_mesh": 0.0, "parting_Ir1–C8_Å": 2.39, "bonded": "Ir to 3 Ir; C to 1 Ir (×6)"}, "after": {"eV_against_the_top_on_the_structures_mesh": -0.04, "parting_Ir1–C8_Å": 2.74, "bonded": "Ir to 3 Ir; C to 1 Ir (×6)"}}, "at_the_top": {"bonds_to_the_slab_Å": {"Ir1–Ir(s)": [2.55, 2.63, 2.77], "C2–Ir(s)": [2.14], "C4–Ir(s)": [2.25], "C6–Ir(s)": [2.19], "C8–Ir(s)": [2.33], "C10–Ir(s)": [2.17], "C14–Ir(s)": [2.01]}, "own_bonds_Å": {"C2–C4": 1.49, "C4–C6": 1.43, "Ir1–C8": 2.39, "C6–C8": 1.49, "C2–C10": 1.49, "C8–C10": 1.46, "Ir1–C12": 1.88, "C12–O13": 1.16, "Ir1–C14": 2.05, "C14–O15": 1.18}, "bader_charge_e": -0.07, "bader_charges_e": {"Ir1": 0.36, "C2": -0.09, "C4": -0.08, "C6": -0.07, "C8": -0.18, "C10": -0.07, "C12": 0.95, "O13": -1.08, "C14": 0.84, "O15": -1.06}, "work_function_eV": {"the_layer_alone": 6.11, "with_it": 5.46}, "wavenumbers_cm-1": "82i 53 59 80 83 122 143 161 195 223 245 360 399 402 407 429 440 479 502 519 606 701 751 801 839 861 896 924 935 943 955 1011 1042 1183 1234 1245 1314 1336 1816 1996 2712 3022 3076 3088 3099", "to_the_nearest_spectators_Å": ["H5–O(l) 2.79", "H11–O(l) 3.03", "H3–O(l) 3.05"], "structure_Å": "Ir1 0.00 0.00 1.96; C2 4.65 0.94 1.97; H3 5.44 1.43 2.55; C4 4.53 -0.54 2.06; H5 5.36 -1.17 2.41; C6 3.16 -0.92 2.16; H7 2.82 -1.86 2.59; C8 2.35 0.32 2.29; H9 1.68 0.42 3.18; C10 3.26 1.45 2.09; H11 3.06 2.43 2.54; C12 -0.73 1.20 3.21; O13 -1.22 1.99 3.90; C14 -1.63 -1.24 2.08; O15 -2.18 -1.76 2.99; Ir(s) -1.69 -1.13 0.08; Ir(s) 1.02 -1.17 -0.16; Ir(s) -0.39 1.33 -0.18; Ir(s) 5.08 1.21 -0.11; Ir(s) 3.75 -1.18 0.06; Ir(s) 2.31 1.25 0.14; O(l) 7.76 -1.98 1.25; O(l) 3.72 5.09 1.25; O(l) 7.79 2.88 1.25"}}, "doubts": ["Some of these results are doubtful; see the notes after them."], "notes_on_the_results": {"doubts": ["IrCp(CO)2* has a ring that lies on the surface, and holds its Ir by only one carbon, so it's well on the way to splitting.", "IrCp(CO)2* on the clean face has a ring that lies on the slab, and holds its Ir by only one carbon, so it's well on the way to splitting."]}, "run_times": ["a search for a fragment's layers with the learned potential PET-MAD (179 atoms): 2,130 s on 16 vCPUs (AMD EPYC).", "anneals by molecular dynamics, and relaxations with a learned potential, and not DFT (158 atoms): 141 s on one shared H100.", "relaxations with a learned potential, and not DFT (158 atoms): 1 s on one shared H100.", "rev-vdW-DF2 relaxation of a slab in our DFT code, 4 runs (158 atoms): 162 to 243 s each on 16 vCPUs (AMD EPYC).", "a run of our DFT code that needed more memory, 3 runs (158 to 173 atoms): 214 to 351 s each on 16 vCPUs (AMD EPYC).", "rev-vdW-DF2 single point on a slab in our DFT code, with a search for lower electronic states, 3 runs (158 to 173 atoms): 683 to 1,014 s each on 32 vCPUs (AMD EPYC).", "a search for a fragment's poses with the learned potential PET-MAD (165 atoms): 2,507 s on 16 vCPUs (AMD EPYC).", "a search for a step's saddles with the learned potential PET-MAD, 2 runs (165 to 173 atoms): 1,929 to 4,970 s each on 16 vCPUs (AMD EPYC, Intel Xeon).", "a search for a fragment's poses among spectators with the learned potential PET-MAD (173 atoms): 2,283 s on 16 vCPUs (Intel Xeon).", "rev-vdW-DF2 search for a saddle and its ends in our DFT code, with the learned potential PET-MAD choosing the steps, 4 runs (173 atoms): 3,129 to 7,601 s each on 16 vCPUs (AMD EPYC).", "r²SCAN+rVV10 single point on a slab in our DFT code, with a search for lower electronic states, 2 runs (158 to 173 atoms): 910 to 1,368 s each on 16 vCPUs (AMD EPYC, Intel Xeon).", "optB88-vdW single point on a slab in our DFT code, with a search for lower electronic states, 2 runs (158 to 173 atoms): 325 to 516 s each on 16 vCPUs (AMD EPYC, Intel Xeon).", "RPBE single point on a slab in our DFT code, with a search for lower electronic states, 2 runs (158 to 173 atoms): 229 to 233 s each on 16 vCPUs (AMD EPYC).", "rev-vdW-DF2 single point on a slab in our DFT code, with a search for lower electronic states (158 atoms): 134 s on 16 vCPUs (AMD EPYC).", "rev-vdW-DF2 force constants of an adsorbate by finite differences in our DFT code, 3 runs (173 atoms): 2,261 to 2,929 s each on 16 vCPUs (AMD EPYC, Intel Xeon)."]}